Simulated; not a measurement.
{"formula": "Fe2GeS4", "space_group": "Pnma", "property": "phonon spectrum", "method": {"name": "harmonic phonons by finite displacements in r²SCAN", "program": "The DFT code for the forces and phonopy 4.13 for the interpolation, with our own scripts for the force constants and sums", "known_error": "In our tests of r²SCAN on magnetic insulators, mostly with a U, the highest optical frequency at Γ, without any longitudinal shift, was typically 1% from the measured one and at worst 35% (17 crystals), and the entropy, which lacks the spins' part, up to 22% too low (4)."}, "notes": ["The force constants are from frozen waves at 8 distinct wavevectors, on a superlattice that is at least 11 Å across.", "The LO–TO splitting is from Born charges and ε∞ found by perturbation theory with PBEsol+U, on the crystal as relaxed in PBEsol+U, with a U of 3.5 eV on Fe, so the longitudinal modes and the highest frequency are less sure than the rest.", "The optical frequencies at Γ are without the shift of the longitudinal modes.", "The sums over the modes are given whether or not the crystal survives to each temperature, and leave out anharmonicity, thermal expansion and the spins' part.", "An instability between the calculated wavevectors could be missed, as could a weak one to a uniform strain.", "The Debye temperature is that of a Debye spectrum with the same mean frequency, and can lie far from the usual one, which rests on the sound waves.", "The dispersion's lines are in the reciprocal axes of the conventional cell, and run from Γ up to the wave that doubles the primitive cell. A point with * is interpolated, which is least sure for the lowest branches, and can make a real mode imaginary. At ζ = 0 the longitudinal modes have their shift for that direction.", "Wavevectors q are in the reciprocal axes of the conventional cell.", "The remaining notes are on the crystal's structure and ground state.", "A real form can lie above another if it is made at high pressure or temperature. DFT can also misrank two forms, as r²SCAN puts rutile above anatase, and hcp Co above bcc.", "r²SCAN's large moments can open a gap in a chalcogenide or pnictide of Fe, Co or Ni that is really a metal, as FeSe is, though a real gap may also be over twice as wide.", "r²SCAN can choose the wrong magnetic order, or give one to a crystal that really has none."], "caution": "The crystal's structure or ground state is in some doubt; see the notes after the results.", "structure": {"cell": {"a": 12.36, "b": 7.164, "c": 5.915}, "sites": [["Fe", "4a", 0, 0, 0], ["Fe", "4c", 0.2274, 0.25, 0.4912], ["Ge", "4c", 0.4119, 0.25, 0.9199], ["S", "4c", 0.0756, 0.25, 0.7444], ["S", "4c", 0.4072, 0.25, 0.2948], ["S", "8d", 0.1664, 0.5061, 0.2498]], "relaxed_in": "r²SCAN", "starting_structure": "a measured one from the Crystallography Open Database"}, "values": {"has_imaginary_modes": false, "highest_frequency_cm-1": 425, "optical_frequencies_at_gamma_cm-1": [53, 61, 62, 83, 83, 91, 96, 102, 102, 104, 104, 104, 114, 115, 117, 118, 119, 122, 122, 126, 127, 129, 139, 142, 143, 151, 152, 154, 160, 168, 169, 171, 173, 173, 180, 181, 182, 184, 185, 192, 195, 199, 200, 205, 212, 224, 229, 230, 234, 243, 243, 247, 250, 251, 256, 262, 265, 267, 267, 268, 269, 273, 277, 282, 289, 338, 342, 343, 344, 364, 366, 368, 371, 371, 377, 383, 394, 409, 410, 411, 412], "highest_longitudinal_frequency_at_gamma_cm-1": 425, "frequencies_at_zone_boundary_cm-1": {"q = (1/2, 0, 0)": [32, 32, 36, 36, 68, 68, 75, 75, 96, 96, 101, 101, 102, 102, 106, 106, 115, 115, 116, 116, 124, 124, 126, 126, 135, 135, 144, 144, 145, 145, 168, 168, 171, 171, 172, 172, 177, 177, 177, 177, 187, 187, 195, 195, 198, 198, 212, 212, 227, 227, 232, 232, 244, 244, 246, 246, 260, 260, 264, 264, 268, 268, 269, 269, 272, 272, 287, 287, 340, 340, 344, 344, 364, 364, 370, 370, 374, 374, 394, 394, 409, 409, 412, 412], "q = (0, 1/2, 0)": [61, 61, 62, 62, 84, 84, 85, 85, 93, 93, 101, 101, 106, 106, 116, 116, 116, 116, 118, 118, 119, 119, 132, 132, 139, 139, 142, 142, 151, 151, 156, 156, 171, 171, 173, 173, 176, 176, 183, 183, 196, 196, 201, 201, 204, 204, 205, 205, 225, 225, 234, 234, 245, 245, 246, 246, 251, 251, 263, 263, 263, 263, 266, 266, 278, 278, 281, 281, 339, 339, 340, 340, 371, 371, 371, 371, 389, 389, 390, 390, 408, 408, 409, 409], "q = (0, 0, 1/2)": [64, 64, 73, 73, 74, 74, 86, 86, 91, 91, 96, 96, 100, 100, 105, 105, 108, 108, 117, 117, 129, 129, 138, 138, 141, 141, 144, 144, 152, 152, 157, 157, 164, 164, 170, 170, 172, 172, 183, 183, 190, 190, 193, 193, 203, 203, 208, 208, 208, 208, 222, 222, 227, 227, 235, 235, 258, 258, 268, 268, 271, 271, 274, 274, 282, 282, 284, 284, 359, 359, 366, 366, 367, 367, 374, 374, 375, 375, 383, 383, 399, 399, 406, 406], "q = (1/2, 1/2, 0)": [68, 68, 68, 68, 71, 71, 71, 71, 103, 103, 103, 103, 112, 112, 112, 112, 118, 118, 118, 118, 123, 123, 123, 123, 143, 143, 143, 143, 155, 155, 155, 155, 170, 170, 170, 170, 180, 180, 180, 180, 199, 199, 199, 199, 204, 204, 204, 204, 229, 229, 229, 229, 245, 245, 245, 245, 256, 256, 256, 256, 266, 266, 266, 266, 280, 280, 280, 280, 340, 340, 340, 340, 371, 371, 371, 371, 389, 389, 389, 389, 408, 408, 408, 408], "q = (1/2, 0, 1/2)": [68, 68, 70, 70, 82, 82, 87, 87, 89, 89, 97, 97, 99, 99, 109, 109, 111, 111, 111, 111, 122, 122, 138, 138, 143, 143, 144, 144, 155, 155, 160, 160, 161, 161, 165, 165, 174, 174, 182, 182, 190, 190, 193, 193, 204, 204, 207, 207, 213, 213, 220, 220, 227, 227, 234, 234, 258, 258, 268, 268, 272, 272, 274, 274, 282, 282, 283, 283, 359, 359, 366, 366, 367, 367, 374, 374, 375, 375, 383, 383, 399, 399, 405, 405], "q = (1/2, 1/2, 1/2)": [80, 80, 80, 80, 96, 96, 96, 96, 104, 104, 104, 104, 108, 108, 108, 108, 113, 113, 113, 113, 119, 119, 119, 119, 136, 136, 136, 136, 156, 156, 156, 156, 168, 168, 168, 168, 184, 184, 184, 184, 202, 202, 202, 202, 208, 208, 208, 208, 219, 219, 219, 219, 236, 236, 236, 236, 257, 257, 257, 257, 271, 271, 271, 271, 275, 275, 275, 275, 364, 364, 364, 364, 373, 373, 373, 373, 384, 384, 384, 384, 398, 398, 398, 398], "q = (0, 1/2, 1/2)": [82, 82, 86, 86, 92, 92, 95, 95, 102, 102, 103, 103, 104, 104, 110, 110, 115, 115, 116, 116, 120, 120, 123, 123, 132, 132, 136, 136, 152, 152, 156, 156, 167, 167, 174, 174, 177, 177, 189, 189, 200, 200, 203, 203, 208, 208, 209, 209, 211, 211, 224, 224, 234, 234, 239, 239, 256, 256, 258, 258, 268, 268, 274, 274, 276, 276, 276, 276, 364, 364, 364, 364, 372, 372, 375, 375, 383, 383, 385, 385, 397, 397, 399, 399]}, "dispersion_cm-1": {"(ζ, 0, 0)": {"ζ = 0": [0, 0, 0, 53, 61, 63, 83, 83, 91, 96, 102, 102, 104, 104, 104, 114, 115, 117, 119, 119, 122, 123, 127, 127, 129, 139, 142, 143, 151, 152, 154, 160, 168, 171, 173, 173, 177, 180, 181, 182, 184, 185, 192, 195, 199, 200, 212, 219, 224, 229, 230, 234, 243, 243, 247, 250, 256, 262, 263, 265, 267, 267, 268, 269, 274, 278, 282, 289, 338, 342, 343, 344, 364, 365, 368, 371, 371, 377, 394, 397, 409, 410, 411, 412], "ζ = 1/4*": [17, 18, 35, 45, 53, 67, 81, 91, 93, 93, 97, 101, 103, 104, 105, 112, 115, 116, 117, 117, 122, 124, 126, 127, 131, 140, 141, 143, 149, 149, 159, 166, 169, 172, 173, 174, 175, 179, 179, 181, 185, 187, 193, 196, 198, 199, 211, 216, 225, 229, 230, 234, 243, 244, 246, 249, 258, 262, 262, 265, 266, 268, 268, 270, 272, 276, 284, 289, 339, 342, 344, 344, 364, 365, 369, 371, 372, 377, 393, 396, 409, 409, 411, 412], "ζ = 1/2": [32, 32, 36, 36, 68, 68, 75, 75, 96, 96, 101, 101, 102, 102, 106, 106, 115, 115, 116, 116, 124, 124, 126, 126, 135, 135, 144, 144, 145, 145, 168, 168, 171, 171, 172, 172, 177, 177, 177, 177, 187, 187, 195, 195, 198, 198, 212, 212, 227, 227, 232, 232, 244, 244, 246, 246, 260, 260, 264, 264, 268, 268, 269, 269, 272, 272, 287, 287, 340, 340, 344, 344, 364, 364, 370, 370, 374, 374, 394, 394, 409, 409, 412, 412]}, "(0, ζ, 0)": {"ζ = 0": [0, 0, 0, 53, 61, 62, 83, 83, 91, 97, 102, 103, 104, 104, 104, 114, 115, 118, 119, 119, 122, 123, 126, 127, 129, 139, 142, 143, 151, 152, 154, 163, 168, 169, 171, 173, 176, 180, 181, 182, 184, 185, 192, 199, 200, 205, 212, 220, 224, 229, 230, 234, 243, 243, 247, 251, 251, 256, 262, 265, 267, 267, 269, 273, 274, 277, 282, 289, 338, 342, 343, 344, 364, 365, 368, 371, 377, 383, 394, 394, 409, 409, 411, 412], "ζ = 1/4*": [30, 31, 60, 68, 70, 75, 84, 87, 91, 92, 96, 103, 104, 106, 110, 112, 113, 115, 118, 121, 122, 123, 126, 133, 134, 138, 144, 146, 149, 152, 158, 166, 167, 167, 168, 174, 176, 180, 181, 182, 187, 189, 193, 196, 204, 206, 208, 217, 224, 227, 234, 236, 238, 243, 248, 248, 254, 256, 258, 262, 262, 268, 270, 272, 273, 277, 281, 287, 338, 341, 341, 343, 368, 369, 370, 372, 383, 383, 392, 394, 408, 409, 409, 411], "ζ = 1/2": [61, 61, 62, 62, 84, 84, 85, 85, 93, 93, 101, 101, 106, 106, 116, 116, 116, 116, 118, 118, 119, 119, 132, 132, 139, 139, 142, 142, 151, 151, 156, 156, 171, 171, 173, 173, 176, 176, 183, 183, 196, 196, 201, 201, 204, 204, 205, 205, 225, 225, 234, 234, 245, 245, 246, 246, 251, 251, 263, 263, 263, 263, 266, 266, 278, 278, 281, 281, 339, 339, 340, 340, 371, 371, 371, 371, 389, 389, 390, 390, 408, 408, 409, 409]}, "(0, 0, ζ)": {"ζ = 0": [0, 0, 0, 53, 61, 62, 83, 83, 91, 96, 102, 102, 104, 104, 104, 114, 115, 117, 118, 119, 122, 123, 126, 127, 129, 139, 142, 143, 151, 152, 154, 160, 168, 169, 171, 173, 173, 180, 181, 182, 185, 188, 193, 195, 199, 200, 205, 212, 224, 229, 230, 234, 243, 243, 250, 251, 252, 256, 262, 267, 267, 267, 268, 273, 277, 282, 289, 294, 342, 343, 344, 344, 364, 365, 368, 371, 371, 377, 383, 394, 409, 409, 411, 425], "ζ = 1/4*": [37, 39, 63, 65, 77, 78, 85, 86, 93, 93, 95, 99, 100, 101, 104, 111, 111, 112, 118, 119, 121, 122, 126, 130, 135, 139, 139, 141, 144, 151, 155, 161, 162, 164, 172, 178, 178, 179, 182, 183, 190, 192, 194, 195, 198, 199, 203, 207, 218, 227, 227, 229, 230, 231, 237, 243, 260, 261, 266, 266, 268, 272, 274, 274, 276, 278, 285, 291, 352, 354, 354, 358, 360, 362, 371, 373, 373, 377, 382, 389, 404, 406, 408, 417], "ζ = 1/2": [64, 64, 73, 73, 74, 74, 86, 86, 91, 91, 96, 96, 100, 100, 105, 105, 108, 108, 117, 117, 129, 129, 138, 138, 141, 141, 144, 144, 152, 152, 157, 157, 164, 164, 170, 170, 172, 172, 183, 183, 190, 190, 193, 193, 203, 203, 208, 208, 208, 208, 222, 222, 227, 227, 235, 235, 258, 258, 268, 268, 271, 271, 274, 274, 282, 282, 284, 284, 359, 359, 366, 366, 367, 367, 374, 374, 375, 375, 383, 383, 399, 399, 406, 406]}}, "density_of_states": {"bin_width_cm-1": 25, "percent_of_modes": [0, 1, 3, 9, 14, 8, 9, 9, 7, 7, 10, 5, 0, 2, 8, 5, 4]}, "mean_frequency_cm-1": 210, "mean_frequency_by_element_cm-1": {"Fe": 141, "Ge": 205, "S": 247}, "debye_temperature_of_the_mean_frequency_K": 404, "widest_gap_cm-1": 44, "branch_groups": [{"branches": 68, "range_cm-1": [0, 294], "kinetic_energy_percent": {"S": 52, "Fe": 35, "Ge": 13}}, {"branches": 16, "range_cm-1": [338, 425], "kinetic_energy_percent": {"S": 78, "Ge": 21}}], "zero_point_energy_meV_per_atom": 39.1, "vibrational_free_energy_meV_per_atom": {"50 K": 39, "100 K": 36, "200 K": 21, "298 K": -5, "600 K": -124, "1000 K": -341}, "vibrational_entropy_J_per_K_mol_atoms": {"50 K": 2.3, "100 K": 8.6, "200 K": 20.4, "298 K": 29.0, "600 K": 45.5, "1000 K": 58.0}, "isochoric_heat_capacity_J_per_K_mol_atoms": {"50 K": 5.4, "100 K": 13.2, "200 K": 20.3, "298 K": 22.6, "600 K": 24.3, "1000 K": 24.7}, "isochoric_specific_heat_at_298_K_J_per_g_K": 0.506, "mean_on_site_force_constant_N_per_m": {"Fe": 75, "Ge": 244, "S": 132}, "rms_displacement_along_one_axis_at_298_K_Å": {"Fe": 0.104, "Ge": 0.086, "S": 0.092}, "rms_displacement_along_one_axis_at_0_K_Å": {"Fe": 0.05, "Ge": 0.041, "S": 0.051}, "rms_displacement_by_axis_at_298_K_Å": {"Fe": {"a": 0.104, "b": 0.107, "c": 0.102}, "Ge": {"a": 0.089, "b": 0.091, "c": 0.078}, "S": {"a": 0.093, "b": 0.095, "c": 0.087}}}, "ground_state": {"method": "r²SCAN", "program": "dft", "energy_above_hull_meV_per_atom": 42, "magnetic_order": "antiferromagnetic"}, "notes_on_the_results": {"notes": ["The zone's boundary is listed only where a wave doubles the cell. The softest mode there has 39% of its kinetic energy on S, 38% on Fe and 24% on Ge, and moves the atoms mostly along b.", "The forces are those of its calculated antiferromagnetic order at 0 K.", "The remaining notes are on the crystal's structure and ground state.", "The crystal lies 42 meV per atom above another structure of this formula, one from our own calculations in space group P-42m."]}, "run_times": {"this_property": ["r²SCAN single point, 115 runs (spin-polarised): from 98 s (28 atoms, 128 k-points) to 16 min (56 atoms, 64 k-points) on 16 vCPUs (AMD EPYC), summing to 18 h.", "PBEsol+U single point, 2 runs (28 atoms, 16 k-points, spin-polarised): 38 to 43 s each on 4 vCPUs (AMD EPYC).", "PBEsol+U single point (28 atoms, 80 k-points, spin-polarised): 54 s on 16 vCPUs (AMD EPYC).", "PBEsol+U search for the lowest filling of the orbitals (28 atoms, 6 k-points, spin-polarised, light settings): 85 s on 4 vCPUs (AMD EPYC).", "PBEsol+U relaxation (28 atoms, 16 k-points, spin-polarised, 5 steps): 23 s on 16 vCPUs (AMD EPYC).", "PBEsol+U single point with band energies, 2 runs (28 atoms, 80 k-points, spin-polarised): 30 s (bands at 26 k-points) and 61 s (bands at 80 k-points) on 16 vCPUs (AMD EPYC).", "PBEsol+U DFPT permittivity and Born charges with their ground state (28 atoms, 48 k-points, 320-point k-mesh for the field's response in a reduced basis, spin-polarised): 14 min on 32 vCPUs (AMD EPYC).", "phonopy, phonon spectrum and thermal properties from given force constants (28 atoms): 5 s on 4 vCPUs (AMD EPYC).", "phonopy, phonon density of states from given force constants (28 atoms): 2 s on 4 vCPUs (AMD EPYC).", "phonopy, phonon dispersion from given force constants (28 atoms): 2 s on 4 vCPUs (AMD EPYC).", "Together these used 296 vCPU-hours."]}}